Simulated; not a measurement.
{"formula": "Mg2HfSn", "space_group": "P4/mmm", "property": "Bader charges", "method": {"name": "r²SCAN, with Bader's analysis of the density", "program": "our DFT code", "known_error": "In our tests on over 100 crystals, our DFT code's and VASP's mean charges of an element differed by 0.01 e in the median, and by about 0.3 e at most, in perchlorates, where our DFT code's match a calculation with all the electrons."}, "notes": ["A Bader charge is not an oxidation state: in a salt it's usually smaller, and in an alloy it also counts how the atoms share the space.", "Our own script averages the atoms' charges, and gives any maximum of the density on a bond between two like atoms of a non-metal or metalloid to those atoms.", "Electrons between the atoms, as in an electride, count as an atom's unless the density has a maximum there.", "The values leave out spin–orbit coupling."], "structure": {"cell": {"a": 4.319, "c": 4.479}, "sites": [["Mg", "2e", 0, 0.5, 0.5], ["Hf", "1a", 0, 0, 0], ["Sn", "1c", 0.5, 0.5, 0]], "relaxed_in": "r²SCAN", "starting_structure": "a calculated one from the Alexandria database"}, "values": {"mean_charges_e": {"Mg": 1.43, "Hf": -0.57, "Sn": -2.29}, "mean_basin_volumes_Å3": {"Mg": 7.0, "Hf": 30.9, "Sn": 38.6}}, "ground_state": {"method": "r²SCAN", "program": "our DFT code", "energy_above_hull_meV_per_atom": 82, "magnetic_order": "none"}, "run_times": {"this_property": ["Our DFT code, r²SCAN single point with Bader charges (4 atoms, 2,420 k-points): 14 s on 4 vCPUs (AMD EPYC)."]}}